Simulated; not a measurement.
{"material": "amorphous As₄₅Se₃₅S₂₀", "nominal_atomic_percent": {"As": 45.0, "S": 20.0, "Se": 35.0}, "how_its_cells_were_made": "A learned potential (a NEP) cooled 6 melts of about 100 atoms (starting temperature 1200 K) at 0.7 K/ps, under 0.3 GPa, and another, PET-MAD, annealed them. VASP, in r²SCAN+rVV10 without spin, then relaxed each glass's atoms and volume at 0 K. The melts were cooled under a load, which was chosen to bring six trial glasses near their measured densities. So fast a quench leaves more disorder than a real glass has, and the composition may really crystallise or unmix.", "cell": "Number 3 of 6. One cell's values scatter about the glass's.", "atoms_in_the_cell": {"As": 44, "S": 20, "Se": 34}, "structure": {"method": "A learned potential's quench, last relaxed in r²SCAN+rVV10 by our DFT code.", "cubic_cell_side_angstrom": 14.005, "positions_angstrom": {"As": [[2.76, 1.33, 7.66], [5.24, 11.26, 10.69], [5.49, 10.44, 3.54], [10.15, 13.86, 6.07], [7.77, 10.92, 8.65], [7.98, 7.6, 7.04], [13.29, 7.16, 5.09], [1.18, 7.03, 13.58], [0.1, 5.92, 11.57], [10.21, 3.54, 8.43], [0.79, 0.18, 13.1], [11.55, 7.69, 13.28], [11.92, 8.92, 2.5], [1.65, 2.71, 5.93], [1.76, 11.91, 8.81], [6.12, 5.52, 1.78], [13.45, 1.57, 5.93], [10.39, 3.14, 5.89], [12.11, 2.69, 11.47], [1.63, 6.96, 9.9], [3.18, 9.7, 2.66], [11.3, 13.2, 11.82], [2.72, 5.9, 5.83], [7.67, 3.95, 4.42], [1.06, 4.49, 1.65], [3.67, 13.73, 11.46], [7.25, 3.82, 10.68], [4.08, 7.6, 0.44], [9.65, 1.01, 1.9], [6.62, 1.58, 7.56], [4.34, 1.85, 0.33], [12.43, 12.67, 8.45], [10.96, 8.76, 7.49], [7.59, 2.94, 13.95], [0.82, 12.72, 3.61], [3.08, 12.9, 2.48], [4.2, 9.25, 9.52], [11.84, 3.53, 0.85], [8.83, 9.31, 0.81], [10.01, 1.34, 11.26], [8.94, 11.61, 3.89], [7.26, 12.96, 2.52], [4.53, 4.96, 8.61], [0.12, 9.81, 1.67]], "S": [[13.79, 6.35, 1.25], [12.52, 3.52, 5.26], [6.27, 5.67, 4.07], [11.45, 1.25, 0.63], [4.15, 6.82, 7.36], [3.11, 7.43, 2.51], [2.59, 4.96, 0.14], [11.44, 12.05, 6.5], [9.81, 8.9, 12.73], [6.07, 12.43, 8.94], [6.26, 7.71, 1.26], [6.21, 2.21, 1.6], [6.08, 11.33, 1.54], [9.54, 8.69, 5.75], [13.93, 3.15, 0.16], [13.8, 10.85, 8.38], [3.63, 9.83, 0.46], [6.07, 4.04, 12.61], [9.33, 7.85, 8.86], [3.03, 1.1, 2.08]], "Se": [[10.75, 11.79, 9.96], [5.38, 0.05, 13.13], [13.78, 12.21, 1.48], [9.66, 5.23, 4.99], [10.69, 13.29, 3.66], [2.24, 1.68, 11.86], [6.41, 9.46, 7.27], [2.3, 9.04, 11.02], [4.62, 1.59, 6.17], [1.32, 4.62, 7.33], [7.98, 12.92, 5.9], [13.6, 9.27, 13.39], [7.32, 3.81, 6.88], [9.81, 1.17, 8.88], [12.49, 3.54, 9.28], [2.25, 12.31, 12.81], [13.88, 0.93, 3.6], [12.27, 7.4, 11.02], [3.19, 10.39, 7.66], [5.69, 2.2, 9.76], [1.62, 13.36, 6.86], [12.28, 6.7, 7.24], [8.68, 13.32, 0.6], [9.31, 7.61, 2.29], [4.44, 12.44, 4.46], [3.21, 5.33, 10.65], [7.32, 10.09, 10.93], [12.61, 9.47, 4.78], [10.68, 10.79, 1.65], [13.45, 13.94, 11.04], [6.53, 5.89, 9.62], [1.48, 7.97, 5.67], [10.85, 4.36, 12.82], [8.38, 4.88, 1.17]]}}, "density": {"method": "The volume that VASP's r²SCAN+rVV10 gave after the learned potential's quench.", "known_error": "It was about 4% under the measured density in 32 chalcogenide glasses and films.", "g_per_cm3": 4.0}, "thermal_conductivity": {"method": "Calculated by the harmonic theory of Allen and Feldman, in r²SCAN+rVV10 without spin, by our plane-wave PAW DFT code. That relaxed the cell's atoms again at its volume, to 0.003 eV/Å, and found its force constants by perturbation theory, at 300 eV and Γ. They were interpolated to 4×4×4 wavevectors, with the long-ranged forces of the Born charges. A mode's diffusivity sums its couplings to the others by the heat flux, and we gave that sum's delta function a Gaussian's standard deviation of 0.45 meV, which is four spacings of the lower half of the modes. The modes have Bose–Einstein statistics, and the structure is frozen at every temperature. Anharmonicity, the long free paths of sound waves, any electrons' heat and a film's interfaces are left out.", "known_error": "It usually reads low, and it failed its check on changes. For about 35 chalcogenide glasses and films at room temperature, it gave a median of about 0.75 of the measured value, and 0.6 to 1.15 for eight in ten. Most bulk selenides read about 0.7, as did Ge₂Sb₂Te₅, the best-measured film, while one laboratory's films and two Te-rich glasses mostly read high. It followed the changes among bulk Ge–Ga–Se glasses, but among like tellurides it did worse than assuming none. Other temperatures are unchecked, and many such glasses soften or crystallise below 600 K.", "at_300_k_w_per_m_k": 0.165, "along_x_y_and_z_at_300_k_w_per_m_k": [0.198, 0.16, 0.138], "by_temperature_w_per_m_k": {"100 K": 0.148, "150 K": 0.158, "200 K": 0.162, "250 K": 0.164, "300 K": 0.165, "400 K": 0.166, "500 K": 0.167, "600 K": 0.167}}, "dielectric_response": {"method": "Perturbation theory in r²SCAN+rVV10 by our DFT code, on one shifted k-point, with the ions' part from the harmonic modes at Γ. One soft mode can dominate that part in a cell.", "known_error": "These weren't checked against measurements, and defect levels in a quenched cell's gap can inflate them. In 99 chalcogenide cells the electronic constant was a median 6% above that of a method in VASP, and the static one 9%.", "electronic_dielectric_constant": 7.99, "static_dielectric_constant": 12.1, "mean_born_charges_e": {"As": 1.58, "S": -1.41, "Se": -1.22}}, "run_times": ["r²SCAN+rVV10 relaxation, perturbation theory with a field and Allen–Feldman sums in our DFT code (98 atoms): 945 s on 16 vCPUs (AMD EPYC)."]}